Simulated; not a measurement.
{"formula": "Ba2MgRhO6", "space_group": "Fm-3m", "property": "relaxed structure and formation energy", "method": {"name": "r²SCAN", "program": "dft", "known_error": "On oxides and halides in our tests, it missed measured formation enthalpies by 0.07 eV per atom and volumes by 1% on average. Its competing phases and elements may have used any of our builds. Put on one zero, their energies agreed within 0.13 meV per atom in nine of ten, but about one magnetic run in fifty ended in another state."}, "notes": ["A learned potential took the relaxation's first steps, and DFT finished it. No distortion of lower symmetry was looked for, except any that an order of spins or orbitals brings, so the crystal may be unstable against one.", "The hull is built from a list of measured and predicted phases of these elements, in the same method. Most of those were relaxed by a learned potential and then loosely by DFT, which in a few left the potential's cell as it was.", "In our tests the cohesive energies of 22 transition metals missed by 0.4 eV per atom on average, and a compound carries its elements' errors in proportion.", "The formation energy is relative to bcc Ba, hcp Mg, fcc Rh and O₂ molecules.", "Our list of phases has no other structure of this formula, so none was compared.", "Its gap is called direct or indirect in the zone of the magnetic cell, which is twice as large as the crystal's primitive cell and folds its bands.", "The calculation leaves out spin–orbit coupling, which is strong on Rh, and can change or remove the moments, and with them the order and any gap.", "r²SCAN can choose the wrong magnetic order, or give one to a crystal that really has none."], "caution": "Some of these results are doubtful; see the notes after them.", "values": {"formation_energy_eV_per_atom": -2.192, "energy_above_hull_meV_per_atom": 0, "cohesive_energy_eV_per_atom": 5.02, "band_gap_eV": 0.29, "gap_is_direct": true, "least_direct_gap_eV": 0.29, "density_g_per_cm3": 6.31, "volume_Å3_per_atom": 13.11, "magnetic_order": "antiferromagnetic", "kind_of_order_is_decided_in_this_method": true, "net_moment_μB_per_formula_unit": 0.0, "dimensions_of_bonding": 3, "is_polar": false, "nearest_neighbours_Å": {"Rh–O": 1.94, "Mg–O": 2.1, "Ba–O": 2.85}, "neighbours": {"Ba": "12 O at 2.85 Å [BaO₁₂ cuboctahedron]", "Mg": "6 O at 2.10 Å [MgO₆ octahedron]", "Rh": "6 O at 1.94 Å [RhO₆ octahedron]", "O": "1 Rh at 1.94 Å, 1 Mg at 2.10 Å and 4 Ba at 2.85 Å"}, "shortest_distances_of_other_pairs_Å": {"Ba–Mg": 3.49, "Ba–Rh": 3.49}, "lowest_mixture_of_other_formulas": [{"formula": "Ba3MgRh2O9", "space_group": "P6_3/mmc", "share_of_atoms": 0.75, "formation_energy_eV_per_atom": -2.107, "structure_is_by_analogy": true}, {"formula": "BaO2", "space_group": "I4/mmm", "share_of_atoms": 0.15, "formation_energy_eV_per_atom": -2.087, "structure_is_from": "the Materials Project"}, {"formula": "MgO", "space_group": "Fm-3m", "share_of_atoms": 0.1, "formation_energy_eV_per_atom": -2.973, "structure_is_from": "the Materials Project"}], "energy_above_that_mixture_meV_per_atom": -1}, "structure": {"cell": {"a": 8.064}, "sites": [["Ba", "8c", 0.25, 0.25, 0.25], ["Mg", "4a", 0, 0, 0], ["Rh", "4b", 0.5, 0.5, 0.5], ["O", "24e", 0.2598, 0, 0]], "relaxed_in": "r²SCAN", "before_relaxation": {"source": "a calculated one from the Alexandria database", "space_group": "Fm-3m", "cell": {"a": 8.174}, "sites": [["Ba", "8c", 0.25, 0.25, 0.25], ["Mg", "4a", 0, 0, 0], ["Rh", "4b", 0.5, 0.5, 0.5], ["O", "24e", 0.2584, 0, 0]]}}, "notes_on_the_results": {"notes": ["Through its 12 O, Ba shares faces with 6 Ba, 4 Mg and 4 Rh, and corners with 12 Ba. Through its 6 O, Mg shares faces with 8 Ba, and corners with 6 Rh. Through its 6 O, Rh shares faces with 8 Ba, and corners with 6 Mg.", "The relaxed crystal is itself among the listed phases, one from Alexandria.", "Without a U, the gap in r²SCAN of a compound with moments on an open d shell can be several times too narrow."]}, "run_times": {"relaxation_and_ground_state": ["The learned potential PET-MAD, first guess at the structure, which DFT may not use (10 atoms): 16 s on 4 vCPUs (AMD EPYC).", "r²SCAN single point, 7 runs: from 6 s (10 atoms, 6×6×6 k-mesh, light settings) to 19 s (20 atoms, 108 k-points, spin-polarised, light settings) on 4 vCPUs (AMD EPYC), summing to 93 s.", "r²SCAN single point (20 atoms, 150 k-points, spin-polarised): 9 s on 16 vCPUs (AMD EPYC).", "r²SCAN relaxation (10 atoms, 7×7×7 k-mesh, spin-polarised, 5 steps): 8 s on 16 vCPUs (AMD EPYC).", "r²SCAN single point with band energies, 2 runs (20 atoms, 150 k-points, spin-polarised): 10 s (bands at 14 k-points) and 23 s (bands at 79 k-points) on 16 vCPUs (AMD EPYC).", "Together these used 21 vCPU-minutes."]}}